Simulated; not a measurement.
{"formula": "YScNb2Ge2", "space_group": "P4mm", "property": "relaxed structure and formation energy", "method": {"name": "r²SCAN", "program": "dft", "known_error": "On alloys and other crystals with few anions or none in our tests, it missed measured formation enthalpies by 0.05 eV per atom and volumes by 1.5% on average. Its competing phases and elements may have used any of our builds. Put on one zero, their energies agreed within 0.13 meV per atom in nine of ten, but about one magnetic run in fifty ended in another state."}, "notes": ["A learned potential took the relaxation's first steps, and DFT finished it. No distortion of lower symmetry was looked for, except any that an order of spins or orbitals brings, so the crystal may be unstable against one.", "The hull is built from a list of measured and predicted phases of these elements, in the same method. Most of those were relaxed by a learned potential and then loosely by DFT, which in a few left the potential's cell as it was.", "In our tests the cohesive energies of 22 transition metals missed by 0.4 eV per atom on average, and a compound carries its elements' errors in proportion.", "The states at the Fermi level are averaged over about 0.1 eV.", "A label such as Ge1 counts that element's sites, in the structure's order.", "Our list of phases has no other structure of this formula, so none was compared.", "r²SCAN can give a metal moments that are too large, or that the real one lacks, and can choose the wrong order."], "values": {"formation_energy_eV_per_atom": -0.727, "energy_above_hull_meV_per_atom": 13, "cohesive_energy_eV_per_atom": 5.52, "band_gap_eV": 0.0, "states_at_fermi_level_per_eV_per_atom": 0.36, "unenhanced_sommerfeld_coefficient_mJ_per_K2_per_mol_of_atoms": 0.85, "density_g_per_cm3": 6.37, "volume_Å3_per_atom": 20.19, "magnetic_order": "ferromagnetic", "kind_of_order_is_decided_in_this_method": true, "net_moment_μB_per_formula_unit": 1.35, "dimensions_of_bonding": 3, "is_polar": true, "nearest_neighbours_Å": {"Nb–Ge": 2.77, "Sc–Ge": 2.89, "Y–Ge": 2.93}, "neighbours": {"Y": "5 Ge (4 at 2.93 and 1 at 2.98 Å), 4 Nb at 3.43 Å and 4 Sc at 3.61 Å", "Sc": "5 Ge (4 at 2.89 and 1 at 3.13 Å), 4 Nb at 3.30 Å and 4 Y at 3.61 Å", "Nb": "4 Ge at 2.77 Å, 4 Nb at 2.80 Å, 2 Sc at 3.30 Å and 2 Y at 3.43 Å", "Ge1": "4 Nb at 2.77 Å, 4 Sc at 2.89 Å and 1 Y at 2.98 Å", "Ge2": "4 Nb at 2.77 Å, 4 Y at 2.93 Å and 1 Sc at 3.13 Å"}, "shortest_distances_of_other_pairs_Å": {"Y–Y": 3.96, "Sc–Sc": 3.96, "Ge–Ge": 3.96}, "lowest_mixture_of_other_formulas": [{"formula": "ScNbGe", "space_group": "P4/nmm", "share_of_atoms": 0.5, "formation_energy_eV_per_atom": -0.723, "structure_is_from": "OQMD"}, {"formula": "YNbGe", "space_group": "P4/nmm", "share_of_atoms": 0.5, "formation_energy_eV_per_atom": -0.755, "structure_is_from": "OQMD"}], "energy_above_that_mixture_meV_per_atom": 13}, "structure": {"cell": {"a": 3.963, "c": 7.71}, "sites": [["Y", "1a", 0, 0, 0], ["Sc", "1b", 0.5, 0.5, 0.2944], ["Nb", "2c", 0.5, 0, 0.6371], ["Ge", "1a", 0, 0, 0.3867], ["Ge", "1b", 0.5, 0.5, 0.8879]], "relaxed_in": "r²SCAN", "before_relaxation": {"source": "a calculated one from the Open Quantum Materials Database", "space_group": "P4mm", "cell": {"a": 3.987, "c": 7.688}, "sites": [["Y", "1a", 0, 0, 0], ["Sc", "1b", 0.5, 0.5, 0.2938], ["Nb", "2c", 0.5, 0, 0.6384], ["Ge", "1a", 0, 0, 0.3866], ["Ge", "1b", 0.5, 0.5, 0.892]]}}, "notes_on_the_results": {"notes": ["The formation energy is relative to hcp Y (ferromagnetic in r²SCAN, unlike the real metal; the moments lower that metal by about 40 meV per Y atom), hcp Sc (ferromagnetic in r²SCAN, unlike the real metal; the moments lower that metal by about 40 meV per Sc atom), bcc Nb and diamond Ge."]}, "run_times": {"relaxation_and_ground_state": ["The learned potential PET-MAD, first guess at the structure, which DFT may not use (6 atoms): 14 s on 4 vCPUs (AMD EPYC).", "r²SCAN single point, 10 runs: from 9 s (6 atoms, 64 k-points, spin-polarised) to 35 s (12 atoms, 196 k-points, spin-polarised, light settings) on 4 vCPUs (AMD EPYC), summing to 3.1 min.", "r²SCAN single point, 3 runs (spin-polarised): from 17 s (12 atoms, 392 k-points) to 60 s (24 atoms, 108 k-points, light settings) on 16 vCPUs (AMD EPYC), summing to 96 s.", "r²SCAN relaxation (6 atoms, 294 k-points, spin-polarised, 6 steps): 12 s on 16 vCPUs (AMD EPYC).", "r²SCAN single point (12 atoms, 192 k-points, spin-polarised, light settings): 43 s on 16 vCPUs (AMD EPYC).", "r²SCAN single point with band energies (6 atoms, 784 k-points, bands at 186 k-points, spin-polarised): 14 s on 16 vCPUs (AMD EPYC).", "Together these used 57 vCPU-minutes."]}}